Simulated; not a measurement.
{"formula": "ZrGa3", "space_group": "I4/mmm", "property": "Raman spectrum", "method": {"name": "harmonic modes at Γ, from force constants by perturbation theory in r²SCAN", "program": "The DFT code, with our own scripts for the modes and their symmetries", "known_error": "In our tests on 8 metals, half of 23 measured Raman lines were met within 2.1%, but three were 13 to 15% off."}, "notes": ["The lines' areas aren't calculated.", "The k-points can move a metal's low modes far: in our tests a denser mesh raised one by half in one metal, and made a large imaginary one real in another."], "caution": "Some of these results are doubtful; see the notes after them.", "structure": {"cell": {"a": 3.951, "c": 17.465}, "sites": [["Zr", "4e", 0, 0, 0.1184], ["Ga", "4c", 0, 0.5, 0], ["Ga", "4d", 0, 0.5, 0.25], ["Ga", "4e", 0, 0, 0.3767]], "relaxed_in": "r²SCAN", "starting_structure": "a calculated one from the Materials Project"}, "values": {"lines_allowed_by_symmetry": 6, "strongest_line_cm-1": null, "strongest_line_percent_of_area": null, "strongest_line_efficiency_1e-9_per_cm_per_sr": null, "total_efficiency_1e-9_per_cm_per_sr": null, "lines": [{"frequency_cm-1": 97, "symmetry": "Eg", "kinetic_energy_and_motion": "Ga 54%, Zr 46%"}, {"frequency_cm-1": 110, "symmetry": "A1g", "kinetic_energy_and_motion": "Ga 100%"}, {"frequency_cm-1": 132, "symmetry": "B1g", "kinetic_energy_and_motion": "Ga 100%"}, {"frequency_cm-1": 151, "symmetry": "Eg", "kinetic_energy_and_motion": "Ga 97%"}, {"frequency_cm-1": 184, "symmetry": "A1g", "kinetic_energy_and_motion": "Zr 100%"}, {"frequency_cm-1": 237, "symmetry": "Eg", "kinetic_energy_and_motion": "Zr 52%, Ga 48%"}], "optical_modes_by_where_symmetry_allows_them": {"Raman": "2A1g + B1g + 3Eg", "infrared": "3A2u + 4Eu", "neither Raman nor infrared": "B2u"}}, "ground_state": {"method": "r²SCAN", "program": "dft", "energy_above_hull_meV_per_atom": 0, "magnetic_order": "none"}, "notes_on_the_results": {"notes": ["In r²SCAN the crystal has no gap, so any laser would be in resonance.", "A separate calculation of its harmonic spectrum, by frozen waves, found no imaginary mode at its own wavevectors."]}, "run_times": {"this_property": ["r²SCAN DFPT Γ-point phonons with their ground state (8 atoms, 675 k-points): 8.5 min on 16 vCPUs (AMD EPYC)."]}}